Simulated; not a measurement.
{"formula": "Ca6GaN5", "space_group": "P6_3/mcm", "property": "large polarons", "method": {"name": "r²SCAN, by Fröhlich's model and Feynman's solution of it, from the band masses, the Born charges and the vibrations at Γ", "program": "dft", "known_error": "In our tests on six simple semiconductors and halides, the electrons' coupling lay within 20% of the value that follows from measurements in five (listed by Devreese, arXiv:cond-mat/0004497) and was half of it in CuCl (whose measured phonon we took from memory), and holes, edges of d or f bands and compounds of Pb, Bi or Po weren't tested."}, "notes": ["Masses are in electron masses, at the polar phonons' energy from each band edge, and α is the Fröhlich coupling. The model leaves out short-range forces, which can trap a carrier whatever its α."], "caution": "Some of these results are doubtful; see the notes after them.", "values": {"electron_frohlich_coupling": 1.24, "electron_polaron_binding_meV": 70, "electron_polaron_mass_m_e": 0.5, "hole_frohlich_coupling": 3.44, "hole_polaron_binding_meV": 202, "hole_polaron_mass_m_e": 8.8, "mean_longitudinal_polar_phonon_meV": 56}, "structure": {"cell": {"a": 6.287, "c": 12.131}, "sites": [["Ca", "12k", 0.4099, 0, 0.1228], ["Ga", "2a", 0, 0, 0.25], ["N", "4d", "1/3", "2/3", 0], ["N", "6g", 0.7036, 0, 0.25]], "relaxed_in": "r²SCAN", "starting_structure": "a calculated one from the Materials Project"}, "ground_state": {"method": "r²SCAN", "program": "dft", "energy_above_hull_meV_per_atom": 0, "magnetic_order": "none"}, "notes_on_the_results": {"notes": ["ε∞ is 5.12 and ε₀ is 14.3, and 1/ε∞ − 1/ε₀, as a mean over directions, is 0.125. The longitudinal polar modes that screen most lie between 27 and 88 meV. One mean stands for them only roughly.", "Electrons, at Γ: the conductivity mass is 0.40, and α uses ⟨√m⟩² = 0.39. Summed over the polar modes, α is 1.24, and with a mean phonon of 56 meV the length √(ħ/2mω) is 13.3 Å. The polaron is bound by 70.2 meV, and its mass is 0.50.", "Holes, at K: the conductivity mass is 3.9, and α uses ⟨√m⟩² = 3.0. Summed over the polar modes, α is 3.44, and with a mean phonon of 56 meV the length √(ħ/2mω) is 4.8 Å. The polaron is bound by 202 meV, and its mass is 8.8. By direction and band, the masses run from about 2.2 to 7.2 or more, so one mass stands for them only roughly. So heavy a carrier, with so short a length, may really be a small polaron, which this model doesn't describe. Another valley at Γ, 0.11 eV further from the gap, is left out.", "Each band within 0.12 eV of an edge is calculated out to 0.4 Å⁻¹ from it, and interpolated smoothly between the calculated directions. The conductivity mass is from the carriers' mean squared speed in those bands, by Boltzmann's weights. Their kT is set to two fifths of the phonons' energy, so that a parabolic band's current would be carried at that energy.", "For the coupling and the range of masses, a band is taken as a parabola in each direction, which understates α and the polaron's mass where it flattens further out. Where it doesn't reach the phonons' energy, the parabola is fitted where it comes nearest to that, and is rough. In the coupling, a split-off band counts by its Boltzmann factor at 300 K, or is left out if it's over 0.04 eV away and flat in some direction. A polaron's mass is the conductivity mass times the factor that Feynman's whole solution gives for the ellipsoid that best fits its band.", "With so narrow a calculated gap, ε∞ and a light band's mass can be far off, and the polarons' values with them.", "The remaining notes are on the crystal's structure and ground state.", "At its size, the gap in r²SCAN is typically 20 to 40% too narrow, by our tests, and can be under half the real one."]}, "run_times": {"this_property": ["r²SCAN DFPT Γ-point phonons, permittivity and Born charges with their ground state (24 atoms, 75 k-points, further k-points of its own for the field's response): 82 s on 16 vCPUs (AMD EPYC).", "r²SCAN single point with band energies, 2 runs (24 atoms, 32 k-points): 12 s (bands at 42 k-points) and 14 s (bands at 56 k-points) on 16 vCPUs (AMD EPYC).", "r²SCAN single point with band energies, 3 runs (24 atoms, 32 k-points): from 10 s (bands at 1 k-point) to 12 s (bands at 4 k-points) on 4 vCPUs (AMD EPYC), summing to 34 s.", "Together these used 31 vCPU-minutes."]}}